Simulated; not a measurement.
{"series": "A molecule breaks one of a surface atom's bonds (the etchant: HF; the surface: 4H-SiC(0001), with one H on each top Si atom; the site: 1; the bond: to *C (a back bond); the atom's end groups: F₃; the atom's bonds to the solid: 1; the earlier steps: 2 × HF)", "what_changes": "the proton's relay", "about": "These values are gathered from the members' own records, and the series may have further members that aren't given here. A pair of members is compared in the methods that have both. The methods disagree on it if two put it in opposite orders, each by more than any stated margin, and it's otherwise too close to tell if one is within that margin. Signs are counted likewise. A percentage is null where the mean size is within the margin. Agreement between methods doesn't show that they're right.", "quantities": [{"quantity": "the adsorption energy, in eV", "methods_and_checks": [{"for": ["H₂O"], "about": "Plane-wave PAW DFT on slabs in VASP 6.6.1, with no zero-point terms. A learned potential proposed the structures, r²SCAN+rVV10 converged them, and any other method is a single point on those. Where 17 saddles from the same search were set against experiments, mostly for small molecules on silicon and metals, r²SCAN+rVV10's energy from the gas was off by 0.38 eV on average (70% of their mean size), and too low in 16. Against seven measured activation energies of eliminations from silanes, halodisilanes and germanes in the gas, r²SCAN+rVV10 with zero-point terms was off by 0.18 eV on average (8%), and missed our mark on the changes between like reactions (0.28 eV off, or about 100% of their mean size). On those molecules ωB97M-V (7%) and CCSD(T) (5%) met our marks. The highest step of one atom's removal didn't predict the measured activation energies of eight whole etches of Si and SiO₂, and missed our mark. Three of those, all by halogens or their atoms, had a stage for which no path to a stable product was found, and the other five were off by 0.8 eV on average (about 80%). These checks, and any counts of repeated searches, are from calculations in our DFT code, another code. The quickest 26 of 28 steps that were searched afresh in both codes had the same sort of outcome, though in one a search found only a part of the path. Their r²SCAN+rVV10 barriers and other energies differed by a mean 0.018 eV (under 2%), and by at most 0.05 eV but for two reaction energies (0.13 and 0.28 eV), whose searches probably found different products. The other 2 weren't compared. RPBE has no dispersion term, so can put a state that dispersion binds, as it does a large adsorbed molecule, far too high. The methods' agreement is therefore also counted without it. A value “on a cluster” is a hybrid's on the slab, corrected to the named method on a cluster that is cut from it, and so isn't independent of that hybrid's."}, {"for": ["none"], "about": "Plane-wave PAW DFT on slabs in VASP 6.6.1, with no zero-point terms. A learned potential proposed the structures, r²SCAN+rVV10 converged them, and any other method is a single point on those. Where 17 saddles from the same search were set against experiments, mostly for small molecules on silicon and metals, r²SCAN+rVV10's energy from the gas was off by 0.38 eV on average (70% of their mean size), and too low in 16. Against seven measured activation energies of eliminations from silanes, halodisilanes and germanes in the gas, r²SCAN+rVV10 with zero-point terms was off by 0.18 eV on average (8%), and missed our mark on the changes between like reactions (0.28 eV off, or about 100% of their mean size). On those molecules ωB97M-V (7%) and CCSD(T) (5%) met our marks. The highest step of one atom's removal didn't predict the measured activation energies of eight whole etches of Si and SiO₂, and missed our mark. Three of those, all by halogens or their atoms, had a stage for which no path to a stable product was found, and the other five were off by 0.8 eV on average (about 80%). These checks, and any counts of repeated searches, are from calculations in our DFT code, another code. The quickest 26 of 28 steps that were searched afresh in both codes had the same sort of outcome, though in one a search found only a part of the path. Their r²SCAN+rVV10 barriers and other energies differed by a mean 0.018 eV (under 2%), and by at most 0.05 eV but for two reaction energies (0.13 and 0.28 eV), whose searches probably found different products. The other 2 weren't compared. RPBE has no dispersion term, so can put a state that dispersion binds, as it does a large adsorbed molecule, far too high. The methods' agreement is therefore also counted without it."}], "members": [{"member": "H₂O", "note": "Its own record lists a doubt. Its path starts with one bond already parted, for which no saddle was located. Earlier steps left its group in a pit, and the value includes the relief of any strain there.", "r²SCAN+rVV10": -0.75, "HSE06-D3(BJ)": -0.71, "rev-vdW-DF2": -0.69, "RPBE": -0.31, "ωB97M-V on a cluster": -0.67}, {"member": "none", "note": "Its own record lists a doubt. Its path starts after some of the surface's atoms have changed their bonds, whose barrier wasn't calculated. Earlier steps left its group in a pit, and the value includes the relief of any strain there.", "r²SCAN+rVV10": -0.23, "HSE06-D3(BJ)": -0.21, "rev-vdW-DF2": -0.2, "RPBE": -0.04}], "agreement": {"margin": 0.03, "all methods but RPBE and ωB97M-V on a cluster": {"on_each_member's_sign": {"agree": 2, "disagree": 0}, "on_each_pair's_order": {"agree": 1, "disagree": 0}}, "all methods": {"on_each_member's_sign": {"agree": 2, "disagree": 0}, "on_each_pair's_order": {"agree": 1, "disagree": 0}}, "HSE06-D3(BJ) against r²SCAN+rVV10": {"on_each_member's_sign": {"agree": 2, "disagree": 0}, "on_each_pair's_order": {"agree": 1, "disagree": 0}, "mean_difference": 0.03, "mean_absolute_difference_as_percent_of_the_mean_size": 6.1, "mean_absolute_difference_in_changes_between_members_as_percent_of_their_mean_size": 3.8}, "rev-vdW-DF2 against r²SCAN+rVV10": {"on_each_member's_sign": {"agree": 2, "disagree": 0}, "on_each_pair's_order": {"agree": 1, "disagree": 0}, "mean_difference": 0.045, "mean_absolute_difference_as_percent_of_the_mean_size": 9.2, "mean_absolute_difference_in_changes_between_members_as_percent_of_their_mean_size": 5.8}, "RPBE against r²SCAN+rVV10": {"on_each_member's_sign": {"agree": 2, "disagree": 0}, "on_each_pair's_order": {"agree": 1, "disagree": 0}, "mean_difference": 0.315, "mean_absolute_difference_as_percent_of_the_mean_size": 64.3, "mean_absolute_difference_in_changes_between_members_as_percent_of_their_mean_size": 48.1}}}, {"quantity": "the reaction energy, in eV", "methods_and_checks": [{"for": ["H₂O"], "about": "Plane-wave PAW DFT on slabs in VASP 6.6.1, with no zero-point terms. A learned potential proposed the structures, r²SCAN+rVV10 converged them, and any other method is a single point on those. Where 17 saddles from the same search were set against experiments, mostly for small molecules on silicon and metals, r²SCAN+rVV10's energy from the gas was off by 0.38 eV on average (70% of their mean size), and too low in 16. Against seven measured activation energies of eliminations from silanes, halodisilanes and germanes in the gas, r²SCAN+rVV10 with zero-point terms was off by 0.18 eV on average (8%), and missed our mark on the changes between like reactions (0.28 eV off, or about 100% of their mean size). On those molecules ωB97M-V (7%) and CCSD(T) (5%) met our marks. The highest step of one atom's removal didn't predict the measured activation energies of eight whole etches of Si and SiO₂, and missed our mark. Three of those, all by halogens or their atoms, had a stage for which no path to a stable product was found, and the other five were off by 0.8 eV on average (about 80%). These checks, and any counts of repeated searches, are from calculations in our DFT code, another code. The quickest 26 of 28 steps that were searched afresh in both codes had the same sort of outcome, though in one a search found only a part of the path. Their r²SCAN+rVV10 barriers and other energies differed by a mean 0.018 eV (under 2%), and by at most 0.05 eV but for two reaction energies (0.13 and 0.28 eV), whose searches probably found different products. The other 2 weren't compared. RPBE has no dispersion term, so can put a state that dispersion binds, as it does a large adsorbed molecule, far too high. The methods' agreement is therefore also counted without it. A value “on a cluster” is a hybrid's on the slab, corrected to the named method on a cluster that is cut from it, and so isn't independent of that hybrid's. A relay comes back unchanged, so it can't change this energy. Any differences here only show which forms of the surface and the product each case's search found."}, {"for": ["none"], "about": "Plane-wave PAW DFT on slabs in VASP 6.6.1, with no zero-point terms. A learned potential proposed the structures, r²SCAN+rVV10 converged them, and any other method is a single point on those. Where 17 saddles from the same search were set against experiments, mostly for small molecules on silicon and metals, r²SCAN+rVV10's energy from the gas was off by 0.38 eV on average (70% of their mean size), and too low in 16. Against seven measured activation energies of eliminations from silanes, halodisilanes and germanes in the gas, r²SCAN+rVV10 with zero-point terms was off by 0.18 eV on average (8%), and missed our mark on the changes between like reactions (0.28 eV off, or about 100% of their mean size). On those molecules ωB97M-V (7%) and CCSD(T) (5%) met our marks. The highest step of one atom's removal didn't predict the measured activation energies of eight whole etches of Si and SiO₂, and missed our mark. Three of those, all by halogens or their atoms, had a stage for which no path to a stable product was found, and the other five were off by 0.8 eV on average (about 80%). These checks, and any counts of repeated searches, are from calculations in our DFT code, another code. The quickest 26 of 28 steps that were searched afresh in both codes had the same sort of outcome, though in one a search found only a part of the path. Their r²SCAN+rVV10 barriers and other energies differed by a mean 0.018 eV (under 2%), and by at most 0.05 eV but for two reaction energies (0.13 and 0.28 eV), whose searches probably found different products. The other 2 weren't compared. RPBE has no dispersion term, so can put a state that dispersion binds, as it does a large adsorbed molecule, far too high. The methods' agreement is therefore also counted without it. A relay comes back unchanged, so it can't change this energy. Any differences here only show which forms of the surface and the product each case's search found."}], "members": [{"member": "H₂O", "note": "Its own record lists a doubt. Earlier steps left its group in a pit, and the value includes the relief of any strain there.", "r²SCAN+rVV10": -3.09, "HSE06-D3(BJ)": -2.88, "rev-vdW-DF2": -2.97, "RPBE": -3.7, "ωB97M-V on a cluster": -3.0}, {"member": "none", "note": "Its own record lists a doubt. Its path starts after some of the surface's atoms have changed their bonds, whose barrier wasn't calculated. Earlier steps left its group in a pit, and the value includes the relief of any strain there.", "r²SCAN+rVV10": -3.09, "HSE06-D3(BJ)": -2.88, "rev-vdW-DF2": -2.97, "RPBE": -3.7}], "agreement": {"margin": 0.03, "all methods but RPBE and ωB97M-V on a cluster": {"on_each_member's_sign": {"agree": 2, "disagree": 0}, "on_each_pair's_order": {"agree": 0, "disagree": 0, "too_close_to_tell": 1}}, "all methods": {"on_each_member's_sign": {"agree": 2, "disagree": 0}, "on_each_pair's_order": {"agree": 0, "disagree": 0, "too_close_to_tell": 1}}, "HSE06-D3(BJ) against r²SCAN+rVV10": {"on_each_member's_sign": {"agree": 2, "disagree": 0}, "on_each_pair's_order": {"agree": 0, "disagree": 0, "too_close_to_tell": 1}, "mean_difference": 0.21, "mean_absolute_difference_as_percent_of_the_mean_size": 6.8, "mean_absolute_difference_in_changes_between_members_as_percent_of_their_mean_size": null}, "rev-vdW-DF2 against r²SCAN+rVV10": {"on_each_member's_sign": {"agree": 2, "disagree": 0}, "on_each_pair's_order": {"agree": 0, "disagree": 0, "too_close_to_tell": 1}, "mean_difference": 0.12, "mean_absolute_difference_as_percent_of_the_mean_size": 3.9, "mean_absolute_difference_in_changes_between_members_as_percent_of_their_mean_size": null}, "RPBE against r²SCAN+rVV10": {"on_each_member's_sign": {"agree": 2, "disagree": 0}, "on_each_pair's_order": {"agree": 0, "disagree": 0, "too_close_to_tell": 1}, "mean_difference": -0.61, "mean_absolute_difference_as_percent_of_the_mean_size": 19.7, "mean_absolute_difference_in_changes_between_members_as_percent_of_their_mean_size": null}}}]}